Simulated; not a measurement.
{"formula": "Ge2SiAs3", "space_group": "C2/m", "property": "band gap", "method": {"name": "HSE06, without phonons or spin–orbit coupling, but for the values that name the coupling", "program": "dft", "known_error": "In our tests on 150 semiconductors to which it gave 1 to 4 eV, HSE06 missed the measured gap by 0.3 eV on average, and was up to about 1 eV too narrow in ionic ones."}, "notes": ["HSE06's band edges were sought on its k-mesh, at points where the ground state's bands lie at or near their edges, and where its own levels pointed to a narrower gap. So a place that symmetry doesn't fix is usually taken from those bands, and is only rough.", "Coordinates of k are in the reciprocal axes of the conventional cell."], "values": {"band_gap_eV": 1.1, "gap_type": "indirect", "valence_top_at": "zone-boundary point k = (1, 0, −0.5)", "conduction_bottom_at": "near k = (1, 0.47, −0.5)", "least_direct_gap_eV": 1.4, "least_direct_gap_at": "zone-boundary point k = (1, 0, −0.5)", "band_gap_with_spin_orbit_eV": 1.1}, "structure": {"cell": {"a": 16.115, "b": 3.741, "c": 9.607, "beta": 104.11}, "sites": [["Ge", "4i", 0.0685, 0, 0.0895], ["Ge", "4i", 0.2598, 0, 0.7049], ["Si", "4i", 0.371, 0, 0.5799], ["As", "4i", 0.0385, 0, 0.3313], ["As", "4i", 0.3406, 0, 0.3256], ["As", "4i", 0.3428, 0, 0.9547]], "relaxed_in": "r²SCAN+rVV10", "starting_structure": "a calculated one, made by putting other elements into a structure from the Materials Project or the Crystallography Open Database and relaxing it with the learned potential PET-OMat"}, "ground_state": {"method": "r²SCAN+rVV10", "program": "dft", "energy_above_hull_meV_per_atom": 4, "band_gap_eV": 0.77, "magnetic_order": "none"}, "notes_on_the_results": {"notes": ["Spin–orbit coupling doesn't change the gap in r²SCAN on this structure, and so is taken not to change HSE06's."]}, "run_times": {"this_property": ["HSE06 single point with band energies (12 atoms, 60 k-points, bands at 8 k-points): 45 s on 16 vCPUs (AMD EPYC).", "r²SCAN single point, 2 runs (12 atoms): 9 s (36 k-points) and 20 s (144 k-points) on 4 vCPUs (AMD EPYC).", "r²SCAN single point with band energies (12 atoms, 96 k-points, bands at 140 k-points): 13 s on 16 vCPUs (AMD EPYC).", "r²SCAN single point with band energies, 2 runs (12 atoms, 96 k-points): 17 s (bands at 14 k-points) and 18 s (bands at 15 k-points) on 4 vCPUs (AMD EPYC).", "r²SCAN+SOC single point with band energies (12 atoms, 60 k-points, with a search for the band edges over many further k-points): 14 s on 16 vCPUs (AMD EPYC).", "Together these used 23 vCPU-minutes.", "Of these, the runs added for a study of the band edges with spin–orbit coupling (methods run: r²SCAN, r²SCAN+SOC) used 11 vCPU-minutes.", "A calculation may also rest on runs that weren't added for it."]}}